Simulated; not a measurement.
{"formula": "NaLiP2O6", "space_group": "C2/c", "property": "spin–orbit splittings at the band edges", "method": {"name": "r²SCAN with spin–orbit coupling", "program": "dft", "known_error": "In our tests on 11 semiconductors with no atom heavier than tellurium, r²SCAN's split-off energies were typically 5% under the measured ones (in Carrier and Wei, arXiv:cond-mat/0403409), while its gaps are usually too narrow, and its spin splittings have had only one test against measurement (Sakano et al., arXiv:1205.3005)."}, "notes": ["The bands, and so the gap, were made self-consistent with spin–orbit coupling, with no atom moved.", "The crystal has an inversion, which with time reversal keeps every level twofold, so no band's spins are split.", "Coordinates of k are in the reciprocal axes of the conventional cell.", "The remaining notes are on the crystal's structure and ground state.", "The gap in r²SCAN is typically 20 to 30% too narrow, by our tests."], "values": {"r²SCAN_gap_without_the_coupling_eV": 6.44, "r²SCAN_gap_with_the_coupling_eV": 6.44, "valence_top_at": "zone-boundary point k = (0, 1, 0)", "conduction_bottom_at": "Γ", "valence_spin_splitting_meV": 0, "valence_spin_splitting_coefficient_α_eV_Å": 0, "conduction_spin_splitting_meV": 0, "conduction_spin_splitting_coefficient_α_eV_Å": 0}, "structure": {"cell": {"a": 9.869, "b": 9.849, "c": 4.931, "beta": 107.35}, "sites": [["Na", "4e", 0, 0.1068, 0.25], ["Li", "4e", 0, 0.7737, 0.25], ["P", "8f", 0.2027, 0.4134, 0.2083], ["O", "8f", 0.1199, 0.2877, 0.1115], ["O", "8f", 0.1387, 0.0902, 0.6987], ["O", "8f", 0.1493, 0.4737, 0.4621]], "relaxed_in": "r²SCAN", "starting_structure": "a calculated one from the Alexandria database"}, "ground_state": {"method": "r²SCAN", "program": "dft", "energy_above_hull_meV_per_atom": 15, "magnetic_order": "none"}, "notes_on_the_results": {"notes": ["Without the coupling, neither edge is a threefold level that lies clear of the other bands, so no split-off energy is given."]}, "run_times": {"this_property": ["r²SCAN+SOC single point with band energies (20 atoms, 45 k-points, with a search for the band edges over many further k-points): 15 s on 16 vCPUs (Intel Xeon)."]}}